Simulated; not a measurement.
{"formula": "Ti2Mn2IrPtAl2", "space_group": "P-4m2", "property": "relaxed structure and formation energy", "method": {"name": "r²SCAN", "program": "our DFT code", "known_error": "On magnetic metals in our tests, it missed measured formation enthalpies by 0.08 eV per atom and volumes by 2% on average. Its competing phases and elements may have used any of our builds. Put on one zero, their energies agreed within 0.13 meV per atom in nine of ten, but about one magnetic run in fifty ended in another state."}, "notes": ["A learned potential took the relaxation's first steps, and DFT finished it. No distortion of lower symmetry was looked for, except any that an order of spins or orbitals brings, so the crystal may be unstable against one.", "The values with spin–orbit coupling rest on a further run, with no atom moved and the spins started along c. All the others leave it out.", "The hull is built from a list of measured and predicted phases of these elements, in the same method. Most of those were relaxed by a learned potential and then loosely by DFT, which in a few left the potential's cell as it was.", "In our tests the cohesive energies of 22 transition metals missed by 0.4 eV per atom on average, and a compound carries its elements' errors in proportion.", "The states at the Fermi level are averaged over about 0.1 eV.", "A label such as Mn1 counts that element's sites, in the structure's order.", "Our list of phases has no other structure of this formula, so none was compared.", "r²SCAN can give a metal moments that are too large, or that the real one lacks, and can choose the wrong order."], "structure": {"cell": {"a": 4.293, "c": 6.101}, "sites": [["Ti", "2g", 0, 0.5, 0.2337], ["Mn", "1a", 0, 0, 0], ["Mn", "1c", 0.5, 0.5, 0.5], ["Ir", "1b", 0.5, 0.5, 0], ["Pt", "1d", 0, 0, 0.5], ["Al", "2g", 0, 0.5, 0.7594]], "relaxed_in": "r²SCAN", "before_relaxation": {"source": "a calculated one from the Open Quantum Materials Database", "space_group": "P-4m2", "cell": {"a": 4.264, "c": 6.016}, "sites": [["Ti", "2g", 0, 0.5, 0.2424], ["Mn", "1a", 0, 0, 0], ["Mn", "1c", 0.5, 0.5, 0.5], ["Ir", "1b", 0.5, 0.5, 0], ["Pt", "1d", 0, 0, 0.5], ["Al", "2g", 0, 0.5, 0.7534]]}}, "values": {"formation_energy_eV_per_atom": -0.733, "energy_above_hull_meV_per_atom": 28, "cohesive_energy_eV_per_atom": 5.21, "band_gap_eV": 0.0, "states_at_fermi_level_per_eV_per_atom": 0.38, "unenhanced_sommerfeld_coefficient_mJ_per_K2_per_mol_of_atoms": 0.89, "density_g_per_cm3": 9.55, "volume_Å3_per_atom": 14.05, "magnetic_order": "antiferromagnetic", "kind_of_order_is_decided_in_this_method": true, "net_moment_μB_per_formula_unit": 0.0, "formation_energy_with_spin_orbit_eV_per_atom": -0.73, "band_gap_with_spin_orbit_eV": 0.0, "states_at_fermi_level_with_spin_orbit_per_eV_per_atom": 0.38, "dimensions_of_bonding": 3, "is_polar": false, "nearest_neighbours_Å": {"Ti–Ir": 2.58, "Ti–Mn": 2.58, "Mn–Al": 2.6, "Pt–Al": 2.67}, "neighbours": {"Ti": "4 Mn (2 at 2.58 and 2 at 2.69 Å), 2 Ir at 2.58 Å, 2 Pt at 2.69 Å and 5 Al (1 at 2.89 and 4 at 3.04 Å)", "Mn1": "4 Ti at 2.58 Å, 4 Al at 2.60 Å, 4 Ir at 3.04 Å and 2 Pt at 3.05 Å", "Mn2": "4 Al at 2.67 Å, 4 Ti at 2.69 Å, 4 Pt at 3.04 Å and 2 Ir at 3.05 Å", "Ir": "4 Ti at 2.58 Å, 4 Al at 2.60 Å and 6 Mn (4 at 3.04 and 2 at 3.05 Å)", "Pt": "4 Al at 2.67 Å, 4 Ti at 2.69 Å and 6 Mn (4 at 3.04 and 2 at 3.05 Å)", "Al": "4 Mn (2 at 2.60 and 2 at 2.67 Å), 2 Ir at 2.60 Å, 2 Pt at 2.67 Å and 5 Ti (1 at 2.89 and 4 at 3.04 Å)"}, "lowest_mixture_of_other_formulas": [{"formula": "Ti13Ir8Al9", "space_group": "R3m", "share_of_atoms": 0.469, "formation_energy_eV_per_atom": -0.921, "structure_is_by_analogy": true}, {"formula": "Mn3Pt", "space_group": "I4/mmm", "share_of_atoms": 0.272, "formation_energy_eV_per_atom": -0.479, "structure_is_by_analogy": true}, {"formula": "Ti8Pt7Al15", "space_group": "Imm2", "share_of_atoms": 0.144, "formation_energy_eV_per_atom": -0.88, "structure_is_by_analogy": true}, {"formula": "MnPtAl", "space_group": "P6_3/mmc", "share_of_atoms": 0.07, "formation_energy_eV_per_atom": -0.828, "structure_is_from": "the Materials Project"}, {"formula": "Ti3Mn8Al5", "space_group": "I4/mmm", "share_of_atoms": 0.045, "formation_energy_eV_per_atom": -0.321, "structure_is_from": "our own calculations"}], "energy_above_that_mixture_meV_per_atom": 28}, "repeats": [{"of": "relaxation and ground state", "report": ["VASP relaxed Ti₂Mn₂IrPtAl₂ again in r²SCAN, from our DFT code's structure but with its own starting spins, with VASP's own PAW files and energies of the elements. Our DFT code's values are in brackets.", "It has space group P-4m2, with a = 4.292 Å (4.293 Å), c = 6.100 Å (6.101 Å), and no atom shifted by more than 0.001 Å within the cell.", "Formation energy: −0.735 eV per atom (−0.733).", "Volume: 14.04 Å³ per atom (14.05).", "Gap: 0.00 eV (0.00).", "Net moment: 0.00 μB per formula unit (0.00).", "Largest site moment: 3.61 μB (3.61).", "Magnetism: antiferromagnetic, with no net moment. Spins are opposed in all of the Mn2–Mn2 pairs at 4.29 Å and in none at 6.07 Å. The spins form alternating (110) layers, 3.0 Å apart. The moments within atomic spheres, whose radii are about 0.4 of each atom's shortest bond and so grow with it, are Mn2 ±3.61, Ir ±0.08 μB.", "This is the lowest state found from 11 collinear starts. On the structure relaxed from parallel spins, rougher runs with fewer k-points give the states these energies in meV per magnetic atom, by the share of Mn2–Mn2 pairs that are opposed: this order (all at 4.28 Å and none at 6.14 Å), −74; all at 4.28 Å and all at 6.14 Å, −16.4; parallel, 0; none at 4.28 Å and all at 6.14 Å, +70. With each relaxed and with the full k-points, this state lies 75 meV per magnetic atom below parallel spins. The list leaves out further states, from +94 up. The atoms that count as magnetic here are half of the Mn."], "run_times": {"this_calculation": ["The learned potential PET-OMat, finite-difference Hessian to precondition DFT's relaxation, 3 runs: from 11 s to 13 s (both of those: 16 atoms) on 4 vCPUs (AMD EPYC), summing to 36 s."]}}], "notes_on_the_results": {"notes": ["The formation energy is relative to ω-Ti (lower in r²SCAN than its usual form), antiferromagnetic δ-Mn (lower in r²SCAN than its usual form), fcc Ir, fcc Pt and fcc Al."]}, "run_times": {"relaxation_and_ground_state": ["The learned potential PET-OMat, first guess at the structure, which DFT may not use (8 atoms): 17 s on 4 vCPUs (AMD EPYC).", "Our DFT code, r²SCAN single point, 7 runs (spin-polarised): from 16 s (8 atoms, 392 k-points, light settings) to 29 s (16 atoms, 200 k-points, light settings) on 4 vCPUs (AMD EPYC), summing to 2.5 min.", "Our DFT code, r²SCAN single point, 5 runs (16 atoms, spin-polarised, light settings): from 16 s (200 k-points) to 25 s (250 k-points) on 16 vCPUs (AMD EPYC), summing to 1.8 min.", "Our DFT code, r²SCAN relaxation (8 atoms, 392 k-points, spin-polarised, 7 steps): 18 s on 16 vCPUs (AMD EPYC).", "Our DFT code, r²SCAN single point, 3 runs (spin-polarised): from 36 s (16 atoms, 196 k-points, light settings) to 36 s (8 atoms, 768 k-points) on 4 vCPUs (AMD EPYC), summing to 1.8 min.", "Our DFT code, r²SCAN single point (16 atoms, 392 k-points, spin-polarised): 22 s on 16 vCPUs (AMD EPYC).", "Our DFT code, r²SCAN single point, 3 runs (8 atoms, spin-polarised, light settings): from 61 s (384 k-points) to 66 s (400 k-points) on 4 vCPUs (AMD EPYC), summing to 3.2 min.", "Our DFT code, r²SCAN relaxation, 3 runs (spin-polarised): from 18 s (8 atoms, 768 k-points, 5 steps) to 28 s (16 atoms, 200 k-points, 6 steps) on 16 vCPUs (AMD EPYC), summing to 70 s.", "Our DFT code, r²SCAN single point with band energies (16 atoms, 392 k-points, bands at 113 k-points, spin-polarised): 49 s on 16 vCPUs (AMD EPYC).", "Our DFT code, r²SCAN single point with density of states (16 atoms, 5×5×5 k-mesh, 10×10×10 k-mesh for the density of states, spin-polarised): 27 s on 16 vCPUs (AMD EPYC).", "Our DFT code, r²SCAN+SOC single point with density of states (16 atoms, 5×5×5 k-mesh, 10×10×10 k-mesh for the density of states): 62 s on 16 vCPUs (AMD EPYC).", "Together these used 2.1 vCPU-hours."]}}